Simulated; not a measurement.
{"formula": "Mg2GeS4", "space_group": "Pnma", "property": "dielectric response", "method": {"name": "r²SCAN perturbation theory, at 0 K", "program": "dft", "known_error": "In our tests against measurements, in r²SCAN, electronic permittivities of main-group and closed-shell compounds were typically 4% too high (65 crystals), and static ones under 20 were 4% off (85, mostly measured at room temperature)."}, "notes": ["The indices and the reflectance, at normal incidence, hold well below the gap and above the vibrations, and the polarisability is by Clausius and Mossotti's relation. A single permittivity is a mean over directions, and the single index and the reflectance follow from the mean electronic permittivity. The principal indices are listed lowest first, and the birefringence is their spread.", "Tensors have x along a and y in the plane of a and b, and a Born tensor is that of the atom at its site's listed position, with a row for each direction of the field. An element's sites are numbered in the structure's order.", "The listed frequencies are harmonic, at Γ and transverse, with each degenerate set given once. Stability away from Γ wasn't calculated.", "The remaining notes are on the crystal's structure and ground state.", "The gap in r²SCAN is typically 20 to 30% too narrow, by our tests."], "structure": {"cell": {"a": 12.83, "b": 7.463, "c": 6.024}, "sites": [["Mg", "4a", 0, 0, 0], ["Mg", "4c", 0.2307, 0.25, 0.4957], ["Ge", "4c", 0.4107, 0.25, 0.913], ["S", "4c", 0.0685, 0.25, 0.744], ["S", "4c", 0.4075, 0.25, 0.2763], ["S", "8d", 0.167, 0.5179, 0.2492]], "relaxed_in": "r²SCAN", "starting_structure": "a calculated one from the Materials Project"}, "values": {"static_permittivity": 9.33, "electronic_permittivity": 4.92, "ionic_permittivity": 4.41, "refractive_index": 2.22, "principal_refractive_indices": [2.168, 2.168, 2.312], "birefringence": 0.144, "reflectance_below_the_gap": 0.143, "electronic_polarisability_Å3_per_formula_unit": 19.5, "static_permittivity_tensor": [[8.75, 0, 0], [0, 9.24, 0], [0, 0, 9.99]], "electronic_permittivity_tensor": [[4.7, 0, 0], [0, 4.7, 0], [0, 0, 5.35]], "born_charges_e": [{"site": "Mg1", "mean": 2.18, "tensor": [[1.76, -0.58, 0.19], [-0.44, 2.23, -0.28], [-0.16, 0.17, 2.54]]}, {"site": "Mg2", "mean": 2.46, "tensor": [[2.77, 0, 0.12], [0, 2.37, 0], [-0.13, 0, 2.24]]}, {"site": "Ge", "mean": 2.67, "tensor": [[2.26, 0, -0.03], [0, 2.49, 0], [0.02, 0, 3.25]]}, {"site": "S1", "mean": -1.78, "tensor": [[-2.19, 0, -0.04], [0, -1.38, 0], [0.12, 0, -1.78]]}, {"site": "S2", "mean": -1.84, "tensor": [[-1.42, 0, -0.04], [0, -1.39, 0], [-0.04, 0, -2.71]]}, {"site": "S3", "mean": -1.84, "tensor": [[-1.59, 0.24, 0.02], [0.36, -2.16, 0], [0, 0.11, -1.77]]}], "infrared_active_frequencies_cm-1": [71, 104, 110, 133, 137, 140, 147, 152, 165, 166, 188, 205, 223, 229, 231, 248, 254, 259, 267, 269, 277, 284, 286, 288, 293, 312, 320, 324, 377, 377, 381, 403, 423, 427, 430], "permittivity_that_each_adds": [0.01, 0.08, 0.01, 0.11, 0.01, 0.15, 0.03, 0.0, 0.0, 0.0, 0.02, 0.0, 0.14, 0.11, 0.5, 0.48, 0.0, 0.24, 0.38, 0.11, 0.07, 0.2, 0.23, 0.31, 0.48, 0.07, 0.01, 0.1, 0.23, 0.01, 0.07, 0.14, 0.12, 0.0, 0.0], "other_optical_frequencies_cm-1": [62, 83, 94, 102, 102, 104, 106, 123, 125, 135, 153, 162, 165, 166, 173, 174, 184, 189, 191, 197, 200, 202, 213, 224, 234, 247, 251, 254, 260, 261, 265, 266, 275, 283, 292, 296, 317, 373, 374, 376, 378, 380, 388, 394, 424, 427], "highest_polar_longitudinal_frequency_cm-1": 452}, "ground_state": {"method": "r²SCAN", "program": "dft", "energy_above_hull_meV_per_atom": 0, "magnetic_order": "none"}, "notes_on_the_results": {"notes": ["Of the 4.41 that the ions add to the mean permittivity, 0.50 comes from the vibration at 231 cm⁻¹ (kinetic energy 64% S and 33% Mg), 0.48 from that at 248 cm⁻¹ (68% Mg and 29% S) and 0.48 from that at 293 cm⁻¹ (70% Mg and 29% S). The lowest vibration that adds 0.1 or more is at 133 cm⁻¹ (57% Mg and 42% S), and adds 0.11. The polar vibrations' mean frequency, weighted by what each adds and taken over inverse squares, is 249 cm⁻¹. That leaves out those under 133 cm⁻¹, which together add only 0.10.", "The lowest optical vibration's kinetic energy is 51% S, 33% Ge and 16% Mg, and the highest one's 63% S, 26% Ge and 11% Mg.", "The structure's symmetry forbids piezoelectricity."]}, "run_times": {"this_property": ["r²SCAN DFPT Γ-point phonons, permittivity and Born charges with their ground state (28 atoms, 36 k-points, further k-points of its own for the field's response): 2.9 min on 16 vCPUs (AMD EPYC)."]}}